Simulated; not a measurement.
{"formula": "RhAuIn2", "space_group": "P4/mmm", "property": "optical response and colour of a metal", "method": {"name": "r²SCAN", "program": "dft", "known_error": "In our tests on 21 metals, its reflectance near 633 nm missed the measured one by 4 percentage points in the median, but by 19 to 28 in copper, TiN and AuAl₂, and in an earlier test by 38 in VN."}, "notes": ["The spectrum is that of independent particles, without local fields or spin–orbit coupling. The free electrons' damping isn't calculated, but taken as 0.1 eV. The transitions between bands are smeared by 0.1 eV, and their lifetimes, which would smooth peaks and dips, are left out.", "A reflectance is a flat surface's at normal incidence, and the colour is that of its mirror reflection in daylight. They and ε are means over polarisations. The film is free-standing and has that mean ε, and the sunlight is AM1.5G. The sphere is far smaller than the wavelength, and a value for a range is a mean over photon energy.", "r²SCAN puts the filled d bands of Au too high, so any transitions from them begin too low, in a true metal by some tenths of an eV.", "The lowest plasmon is taken as the first energy at which ε₁ rises through zero with an ε₂ under 2, or under 5 if that zero is sharp. The strongest peak of energy loss can lie far higher. Over 8 eV ε₁ often grazes zero, so the plasmon can be many eV wide, and another zero could have counted. Its energy hasn't been tested against measurement."], "values": {"unscreened_plasma_energy_of_free_electrons_eV": 6.53, "least_unscreened_plasma_energy_over_polarisations_eV": 6.29, "polarisation_of_plasmon_and_onset": "none, as they are those of the mean ε", "lowest_plasmon_eV": 11.98, "interband_onset_eV": null, "reflectance_percent": {"450 nm": 51, "550 nm": 59, "633 nm": 59, "650 nm": 58}, "permittivity_at_633_nm": {"ε1": -5.9, "ε2": 17}, "interband_ε2": {"0.5 eV": 62, "0.75 eV": 43, "1 eV": 26, "1.25 eV": 16, "1.5 eV": 15, "2 eV": 17, "3 eV": 8.9, "5 eV": 9.1}, "plasmonic_quality_−ε1/ε2_at_633_nm": 0.34, "colour_CIELAB": {"L*": 81, "a*": -3, "b*": 7, "C*": 8}, "sunlight_absorbed_by_an_opaque_piece_percent": 34, "daylight_through_a_10_nm_film_percent": 28, "width_of_hyperbolic_range_eV": 0.0, "absorption_of_a_small_sphere_in_water_um2_per_um3": {"400 to 700 nm": 21, "700 to 1350 nm": 5.6}, "mean_interband_ε2_from_800_to_2500_nm": 30}, "structure": {"cell": {"a": 3.188, "c": 7.122}, "sites": [["Rh", "1a", 0, 0, 0], ["Au", "1b", 0, 0, 0.5], ["In", "2h", 0.5, 0.5, 0.2296]], "relaxed_in": "r²SCAN", "starting_structure": "a calculated one from the Alexandria database"}, "ground_state": {"method": "r²SCAN", "program": "dft", "energy_above_hull_meV_per_atom": 104, "magnetic_order": "none"}, "notes_on_the_results": {"notes": ["The free electrons' plasma energy is 6.53 eV (6.3 across c and 7.0 along c). The mean ε₁ first rises through zero at 3.63 eV, but with an ε₂ of 9.1 that is too damped to count as a plasmon. The lowest zero that is sharp, or has little loss, is the plasmon at 11.98 eV.", "The mean ε₂ of the transitions between bands is already over 1 at 0.3 eV, the lowest energy that is looked at, so no onset is given. A clear window, in which it stays under 1 just above the plasmon, is looked for only where the plasmon lies under 5 eV.", "At 633 nm, by axis, ε is −3.3 + 17i across c and −11 + 19i along c. Depending on the polarisation, it reflects 55% across c and 66% along c, a contrast of 11 points.", "The absorption of a small sphere of it in water has no strong, clear peak between 0.5 and 5 eV, but rises to 58 μm² per μm³ by 5 eV. The sphere's plasmon needs ε₁ near −3.5 and a small ε₂.", "From 3.00 eV to 4.23 eV, ε₁ is negative for one polarisation and positive for another. But to count as hyperbolic it has to be larger in size than ε₂ in both, and no such range is 0.05 eV wide. Within that stretch it comes nearest at 3.76 eV, where ε is 2.1 + 9.8i across c and −2.4 + 8.6i along c."]}, "run_times": {"this_property": ["r²SCAN single point with independent-particle optics (4 atoms, 784 k-points, 196-point k-mesh for the optics, 59 bands, k·p interpolation between the k-points): 38 s on 4 vCPUs (Intel Xeon)."]}}